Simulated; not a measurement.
{"formula": "LaCuHf2N4", "space_group": "Cmcm", "property": "point defect", "of": {"defect": "Al on Hf's site"}, "method": {"name": "HSE06 supercell at one k-point, with the atoms held where r²SCAN left them after a search in PBEsol, and corrected for its size", "program": "VASP 6.6.1, with our DFT code for the band gap and the permittivities, and pydefect 0.10.1 for the correction"}, "notes": ["Charges from +1 to −1 were calculated, in a supercell of 80 atoms whose images lie 9.9 Å apart. There, at one mean-value k-point, away from Γ, VASP relaxed eight defect structures with PBEsol, and then, with r²SCAN, the best at each charge that the defect held. A relaxation stops, often at its first step in the second functional, once it is predicted to gain under 4 meV more in the first or 8 meV in the second, and that gain is counted. One that runs out of steps may have up to 50 meV left. The size correction (after Kumagai and Oba) uses a static permittivity of 37 to 90 by axis, from our DFT code's perturbation theory with r²SCAN. That functional gives this crystal a direct gap of only 0.50 eV, so the permittivity is a rough one, from a coarse k-mesh that avoids the points of high symmetry.", "Only the nearest neighbours are listed, so longer bonds may be left out.", "A shallow level's depth isn't the hybrid's own, since the model takes its mass and permittivity from the study in r²SCAN."], "caution": "The crystal's structure or ground state is in some doubt; see the notes after the results.", "values": {"host_band_gap_eV": 1.01, "stable_charges": [0, -1], "transition_levels": [{"charges": "0/-1", "above_valence_band_eV": 0.0, "below_conduction_band_eV": 1.01, "kind": "shallow acceptor"}]}, "structure": {"cell": {"a": 3.302, "b": 10.955, "c": 11.208}, "sites": [["La", "4c", 0, 0.1028, 0.25], ["Cu", "4c", 0, 0.8375, 0.25], ["Hf", "8f", 0, 0.3657, 0.0556], ["N", "4a", 0, 0, 0], ["N", "4c", 0, 0.4417, 0.25], ["N", "8f", 0, 0.2634, 0.6051]], "relaxed_in": "r²SCAN", "starting_structure": "a calculated one from the Alexandria database"}, "ground_state": {"method": "r²SCAN", "program": "our DFT code", "energy_above_hull_meV_per_atom": 38, "magnetic_order": "none"}, "notes_on_the_results": {"notes": ["VASP then ran HSE06 on two of the defect's structures and on the perfect cell, with the atoms held. Those are the states that were stable in r²SCAN or might become so, and the hybrid hasn't tested any other charge. The valence-band top is the perfect cell's highest level, moved by r²SCAN's step from its k-point to the true top, and the gap of 1.0 eV is HSE06's by our DFT code. These values leave out spin–orbit coupling, which hardly changes the ground state's gap.", "As the Fermi level rises through the gap, the defect's charge goes from 0 to −1. (0/−1) is shallow: no deeper state of its hole was found, and a hydrogen-like model with a calculated band mass of 0.65 free-electron masses binds it by under 0.01 eV. No positive state was found to be stable in the gap.", "Counting from the valence-band top, the study from r²SCAN's energies, in the same gap, has (0/−1) shallow, under 0.01 eV from the valence-band top by a hydrogen-like model.", "At a charge of −1, it has 6 N at 1.97 to 2.50 Å, where Hf had 6 N at 2.12 to 2.33 Å.", "The remaining notes are on the crystal's structure and ground state.", "In r²SCAN, a gap as narrow as this crystal's is often half the real one, or less."], "on_the_method": {"known_error": "Only two deep acceptors' levels were checked, which were 0.06 and 0.13 eV deeper than measured."}}, "run_times": {"this_property": ["Our DFT code, r²SCAN single point (16 atoms, 48 k-points): 12 s on 4 vCPUs (AMD EPYC).", "Our DFT code, HSE06 single point with band energies (16 atoms, 96 k-points, bands at 2 k-points): 3.9 min on 16 vCPUs (AMD EPYC).", "Our DFT code, r²SCAN single point with band energies (16 atoms, 96 k-points, bands at 4 k-points): 17 s on 4 vCPUs (AMD EPYC).", "Our DFT code, r²SCAN DFPT permittivity and Born charges with their ground state (16 atoms, 40 k-points): 3.6 min on 16 vCPUs (AMD EPYC).", "Our DFT code, r²SCAN DFPT Γ-point phonons with their ground state (16 atoms, 40 k-points): 23 min on 16 vCPUs (AMD EPYC).", "pydefect, finite-size charge corrections, 10 runs: 2 to 4 s each on 4 vCPUs, summing to 26 s.", "Its runs, timed or not, include those on the perfect crystal, and the semilocal search for the defect's structures."]}}